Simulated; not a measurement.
{"material": "ZrO2 with In on 6.25% of the cation sites and compensating vacancies on 1.56% of the O sites, as a (001) film at +2% biaxial strain", "wanted": "its permittivity, stiffness and piezoelectric constants", "series": ["ZrO2 with 2 X on cation sites and 1 anion vacancy, in a cell of 32 formula units, as a (001) film at +2% strain: the element X changes", "Fluorite oxides with 2 In on cation sites and 1 anion vacancy, in a cell of 32 formula units, as a (001) film at +2% strain: the host changes", "ZrO2 with 2 In on cation sites and 1 anion vacancy, in a cell of 32 formula units, as a (001) film: the strain changes"], "method": "Plane-wave PAW DFT in our DFT code, at 0 K, in a neutral periodic cell of 32 formula units, Zr30In2O63, with a smooth cutoff centred at 570 eV (510 in HSE06). Structures were searched with the learned potential PET-MAD, and relaxed on the forces of r²SCAN+rVV10. The cations are in one fixed quasi-random arrangement. Vacancies and guest anions are on the lowest sites that a search of each stress-free phase found. The search for the tetragonal phase leans against forms in which Hf and Zr lose their eighth bond, so such a form can lie lower. The film is a bulk cell with no surfaces, whose plane is held at this strain from the same composition's stress-free polar phase (positive is tensile). It can stretch and shear out of that plane. The other phases are clamped to that plane, each in the lowest of the orientations that fit it best. One that wasn't found may last in an orientation that fits less well. Values in r²SCAN, PBEsol and LDA are each relaxed again in that functional, on its own lattice. Gaps are between the last filled and the first empty level on four k-points that include Γ, after a search for lower electronic states, and HSE06's are on the r²SCAN+rVV10 structures. Optical permittivities and Born charges are by perturbation theory, on k-points that our DFT code refines. The ions' harmonic response, the stiffness and the Berry phases are by finite differences on the k-point (¼, ¼, ¼).", "definitions": "Permittivities are relative and at fixed strain, stiffnesses are at fixed field, and piezoelectric constants are the proper ones. All are those of one domain, with no part from moving walls, hopping defects or a change of phase. Axes 1, 2 and 3 are x, y and z, which lie along or near each cell's a, b and c. In the polar phase a is the long axis, and c points along the polarisation as counted from the fluorite structure. The tetragonal phase has a cell like the fluorite's, and its fourfold axis is that of its largest shift, which is usually a. d33f is along the normal of the film, with the plane across it clamped. A mean is a third of the trace. Stiffnesses are the slopes of the stress in the strained state, and C13 is that of σ3. The effective polar frequency is that at which one vibration with all the Born charges' strength would give the ions' part of the permittivity. The shifts are means along axis 3, for a field or a strain along it, and linearity is tested only there. Coordinations are Hoppe's effective ones.", "known_errors": ["Mean errors of r²SCAN+rVV10 against measurements at room temperature, with marks that were set beforehand: monoclinic and polar fluorites' static permittivity, 17% on 4 values (mark 25%); bulk yttria-stabilised zirconia's static permittivity, 21% on 4 values (mark 20%) and 44% on 1 change with doping, which misses; doped tetragonal and cubic films' static permittivity, 41% on 6 values (mark 25%), which misses; yttria-stabilised zirconia's optical permittivity, 9% on 1 value (mark 10%).", "For HfO2 and its alloys alone, the sizes were off by these amounts: static permittivity −31 to +145% (8 values).", "For ZrO2 and its alloys alone, the sizes were off by these amounts: static permittivity −11 to +27% (6 values); optical permittivity +9% (1 value).", "Laboratories differ by up to about half on these permittivities. Stiffnesses, piezoelectric constants, strained films and uncompensated vacancies weren't checked against measurements.", "Against denser k-meshes, in one or two doped cells, the semilocal permittivities, stiffnesses and e33 moved by 0.2% at most, and the shears' e by under 2%, but the one k-point splits tetragonal HfO2's two equal principal values by up to 6%.", "In 16 polar cells VASP, along our DFT code's patterns of shifts, differed on average by 2.9% in the ions' part of ε33, 3.7% in e33 and 0.6% in C33.", "In 3 doped hafnias, the standard deviation between two or three quasi-random arrangements was 0 to 2% in the monoclinic phase's mean static permittivity, 1 to 5% in the polar one's, 18 to 39% in the tetragonal one's and 7 to 43% in e33.", "In 5 doped zirconias, the standard deviation between two or three quasi-random arrangements was 0 to 1% in the monoclinic phase's mean static permittivity, 1 to 10% in the polar one's, 2 to 7% in the tetragonal one's and 3 to 32% in e33."], "phases": {"polar orthorhombic (Pca2₁)": {"mean_static_permittivity": {"r²SCAN+rVV10": 27.0, "r²SCAN": 28.1, "PBEsol": 28.5, "LDA": 26.2}, "static_permittivity_normal_to_the_film": {"r²SCAN+rVV10": 29.2, "r²SCAN": 30.5, "PBEsol": 30.0, "LDA": 27.5}, "static_permittivity_11_22_33": {"r²SCAN+rVV10": [21.8, 29.9, 29.2], "r²SCAN": [22.1, 31.8, 30.5], "PBEsol": [23.3, 32.1, 30.0], "LDA": [22.1, 29.0, 27.5]}, "mean_optical_permittivity": {"r²SCAN+rVV10": 4.99, "r²SCAN": 4.96, "PBEsol": 5.46, "LDA": 5.44}, "e33_C_per_m2": {"r²SCAN+rVV10": -1.97, "r²SCAN": -1.88, "PBEsol": -1.9, "LDA": -2.02}, "e31_C_per_m2": {"r²SCAN+rVV10": -2.72, "r²SCAN": -3.17, "PBEsol": -2.63, "LDA": -1.99}, "e32_C_per_m2": {"r²SCAN+rVV10": -1.91, "r²SCAN": -1.99, "PBEsol": -1.83, "LDA": -1.66}, "e15_C_per_m2": {"r²SCAN+rVV10": -0.41, "r²SCAN": -0.49, "PBEsol": -0.43, "LDA": -0.31}, "e24_C_per_m2": {"r²SCAN+rVV10": 0.56, "r²SCAN": 0.54, "PBEsol": 0.59, "LDA": 0.6}, "d33f_pm_per_V": {"r²SCAN+rVV10": -5.68, "r²SCAN": -5.42, "PBEsol": -5.71, "LDA": -5.9}, "C11_C22_C33_GPa": {"r²SCAN+rVV10": [248, 351, 346], "r²SCAN": [209, 345, 346], "PBEsol": [243, 337, 332], "LDA": [299, 359, 342]}, "C23_C13_C12_GPa": {"r²SCAN+rVV10": [110, 76, 78], "r²SCAN": [108, 64, 61], "PBEsol": [108, 78, 79], "LDA": [117, 98, 105]}, "C44_C55_C66_GPa": {"r²SCAN+rVV10": [76, 62, 90], "r²SCAN": [74, 53, 83], "PBEsol": [72, 59, 86], "LDA": [77, 71, 97]}, "gap_eV": {"r²SCAN+rVV10": 3.81, "r²SCAN": 3.88, "PBEsol": 3.38, "LDA": 3.37, "HSE06": 4.92}, "lattice_constants_A": {"r²SCAN+rVV10": [5.375, 5.17, 5.041], "r²SCAN": [5.391, 5.182, 5.057], "PBEsol": [5.362, 5.161, 5.027], "LDA": [5.316, 5.125, 4.983]}, "what_explains_them_in_r²SCAN+rVV10": {"angles_deg": [90.3, 89.9, 90.0], "volume_per_cation_site_A3": 35.02, "density_g_per_cm3": 5.889, "by_element": {"In": {"coordination": 6.1, "bond_A": 2.203, "bader_charge_e": 1.99, "mean_born_charge_e": 3.65, "shift_against_O_pm_per_MV_per_cm": 1.1, "shift_against_O_pm_per_percent_of_strain": -1.52}, "Zr": {"coordination": 6.5, "bond_A": 2.154, "bader_charge_e": 2.69, "mean_born_charge_e": 5.33, "shift_against_O_pm_per_MV_per_cm": 1.05, "shift_against_O_pm_per_percent_of_strain": -1.36}, "O": {"coordination": 3.3, "bond_A": 2.156, "bader_charge_e": -1.34, "mean_born_charge_e": -2.66}}, "mean_stress_in_the_plane_GPa": 7.7, "anions'_mean_polar_shift_A": 0.245, "vacancies'_and_guest_anions'_sites": [{"what": "anion vacancy", "bonded_sites": ["In", "Zr", "Zr"], "nearest_dopant_A": 2.2}], "effective_polar_frequency_per_cm": 282, "ions'_part_of_the_permittivity_33": {"linear": 24.3, "between fields of ±1 MV/cm": 24.3}, "with_the_ions_clamped": {"e33_C_per_m2": 0.56, "C33_GPa": 402}, "ions'_part_of_e33_C_per_m2": {"linear": -2.53, "between strains of ±0.5%": -2.53}}}, "tetragonal (P4₂/nmc)": {"not_found": "It relaxed to a structure nearer to the monoclinic phase. It ended 0.09 Å rms from the pure monoclinic phase, with 0 atoms over 0.7 Å from its sites, and 11% of the way to the tetragonal phase."}, "monoclinic (P2₁/c)": {"orientation": "It has its long axis (when stress-free) in the film's plane and its twofold axis in the film's plane.", "mean_static_permittivity": {"r²SCAN+rVV10": 19.3, "r²SCAN": 19.7, "PBEsol": 20.2, "LDA": 19.0}, "static_permittivity_normal_to_the_film": {"r²SCAN+rVV10": 21.7, "r²SCAN": 22.2, "PBEsol": 22.8, "LDA": 21.4}, "static_permittivity's_principal_values": {"r²SCAN+rVV10": [16.2, 19.9, 21.7], "r²SCAN": [16.6, 20.4, 22.2], "PBEsol": [17.0, 20.8, 22.8], "LDA": [16.0, 19.5, 21.5]}, "mean_optical_permittivity": {"r²SCAN+rVV10": 4.8, "r²SCAN": 4.78, "PBEsol": 5.23, "LDA": 5.21}, "gap_eV": {"r²SCAN+rVV10": 3.8, "r²SCAN": 3.86, "PBEsol": 3.34, "LDA": 3.32, "HSE06": 4.89}, "lattice_constants_A": {"r²SCAN+rVV10": [5.375, 5.17, 5.159], "r²SCAN": [5.391, 5.182, 5.172], "PBEsol": [5.362, 5.161, 5.152], "LDA": [5.316, 5.125, 5.114]}, "what_explains_them_in_r²SCAN+rVV10": {"angles_deg": [90.2, 99.4, 90.0], "volume_per_cation_site_A3": 35.36, "density_g_per_cm3": 5.832, "by_element": {"In": {"coordination": 6.0, "bond_A": 2.169, "bader_charge_e": 2.0, "mean_born_charge_e": 3.56, "shift_against_O_pm_per_MV_per_cm": 0.56}, "Zr": {"coordination": 6.6, "bond_A": 2.138, "bader_charge_e": 2.68, "mean_born_charge_e": 5.27, "shift_against_O_pm_per_MV_per_cm": 0.65}, "O": {"coordination": 3.4, "bond_A": 2.141, "bader_charge_e": -1.34, "mean_born_charge_e": -2.62}}, "mean_stress_in_the_plane_GPa": 0.1, "vacancies'_and_guest_anions'_sites": [{"what": "anion vacancy", "bonded_sites": ["In", "Zr", "Zr"], "nearest_dopant_A": 2.1}], "effective_polar_frequency_per_cm": 346, "ions'_part_of_the_permittivity_33": {"linear": 16.8, "between fields of ±1 MV/cm": 16.8}}}}, "changes": {"from": "ZrO2 with In on 6.25% of the cation sites and compensating vacancies on 1.56% of the O sites, as a (001) film at 0% biaxial strain", "the polar phase's static permittivity normal to the film": {"r²SCAN+rVV10": 2.0, "r²SCAN": 2.4, "PBEsol": 2.0, "LDA": 1.2, "methods_agree_on_the_sign": "yes"}, "the polar phase's e33, in C/m²": {"r²SCAN+rVV10": -0.61, "r²SCAN": -0.67, "PBEsol": -0.61, "LDA": -0.53, "methods_agree_on_the_sign": "yes"}, "the polar phase's d33 with its plane clamped, in pm/V": {"r²SCAN+rVV10": -2.09, "r²SCAN": -2.24, "PBEsol": -2.17, "LDA": -1.97, "methods_agree_on_the_sign": "yes"}}, "r²SCAN+rVV10_structure_of_the_polar_phase": {"cell_A": [[10.749, 0.0, 0.0], [0.0, 10.341, 0.0], [0.01, -0.045, 10.081]], "fractional_positions": {"In": "0.9891 0.9867 0.0148; 0.7676 0.4973 0.7450", "Zr": "0.9843 0.9930 0.5023; 0.0144 0.7608 0.7515; 0.0156 0.7577 0.2506; 0.9840 0.4942 0.0009; 0.9856 0.4988 0.4927; 0.0257 0.2798 0.7401; 0.0125 0.2560 0.2492; 0.7469 0.9844 0.7429; 0.7631 0.9919 0.2485; 0.7353 0.7566 0.9971; 0.7338 0.7540 0.4952; 0.7642 0.4918 0.2489; 0.7382 0.2580 0.0005; 0.7384 0.2587 0.5035; 0.4847 0.9932 0.0013; 0.4825 0.9916 0.4998; 0.5121 0.7530 0.7490; 0.5143 0.7554 0.2477; 0.4867 0.4881 0.0031; 0.4858 0.4908 0.5008; 0.5156 0.2577 0.7515; 0.5162 0.2560 0.2519; 0.2628 0.9925 0.7539; 0.2649 0.9912 0.2513; 0.2367 0.7555 0.0004; 0.2344 0.7575 0.5028; 0.2695 0.4956 0.7533; 0.2648 0.4919 0.2506; 0.2332 0.2558 0.0015; 0.2368 0.2543 0.4971", "O": "0.8596 0.8854 0.8740; 0.8848 0.8595 0.6259; 0.8595 0.8630 0.3770; 0.8842 0.8488 0.1283; 0.9326 0.5996 0.8286; 0.8197 0.5955 0.5595; 0.9325 0.5924 0.3168; 0.8153 0.5901 0.0691; 0.8761 0.3404 0.8720; 0.8946 0.3652 0.6170; 0.8593 0.3589 0.3721; 0.8882 0.3625 0.1249; 0.8287 0.1020 0.5968; 0.9299 0.0947 0.3306; 0.8210 0.0979 0.0787; 0.6044 0.8906 0.8715; 0.6322 0.8872 0.6195; 0.6079 0.8904 0.3714; 0.6389 0.8907 0.1211; 0.6827 0.6674 0.8187; 0.5669 0.6553 0.5715; 0.6819 0.6578 0.3189; 0.5693 0.6559 0.0713; 0.6096 0.3836 0.8803; 0.6387 0.3865 0.6268; 0.6117 0.3890 0.3771; 0.6382 0.3894 0.1277; 0.6875 0.1505 0.8302; 0.5740 0.1492 0.5810; 0.6816 0.1535 0.3313; 0.5702 0.1543 0.0790; 0.3594 0.8593 0.8756; 0.3854 0.8600 0.6259; 0.3592 0.8586 0.3755; 0.3908 0.8601 0.1253; 0.4337 0.5903 0.8261; 0.3194 0.5941 0.5756; 0.4328 0.5915 0.3229; 0.3192 0.5920 0.0747; 0.3614 0.3575 0.8761; 0.3907 0.3584 0.6263; 0.3609 0.3597 0.3760; 0.3892 0.3570 0.1269; 0.4273 0.0958 0.8270; 0.3185 0.0942 0.5770; 0.4299 0.0949 0.3275; 0.3173 0.0925 0.0748; 0.1113 0.8924 0.8775; 0.1366 0.8933 0.6273; 0.1099 0.8901 0.3782; 0.1444 0.8828 0.1316; 0.1843 0.6614 0.8210; 0.0675 0.6597 0.5752; 0.1809 0.6534 0.3285; 0.0698 0.6548 0.0744; 0.1190 0.4016 0.8730; 0.1419 0.3935 0.6237; 0.1105 0.3881 0.3739; 0.1392 0.3899 0.1245; 0.1650 0.1548 0.8260; 0.0707 0.1577 0.5763; 0.1807 0.1546 0.3251; 0.0696 0.1602 0.0758"}}, "run_times": ["one phase's search with PET-MAD, and its r²SCAN+rVV10 relaxations in our DFT code, 6 runs (95 atoms): 459 to 1,641 s each on 8 vCPUs (AMD EPYC).", "one phase's r²SCAN+rVV10 relaxations in our DFT code as a clamped film, with starts and steps from PET-MAD, 3 runs (95 atoms): 147 to 925 s each on 8 vCPUs (AMD EPYC, Intel Xeon).", "r²SCAN+rVV10 relaxations and responses to fields and strains, for 2 phases, in our DFT code (95 atoms): 121 s on one H100.", "the phases relaxed again in r²SCAN, in our DFT code, with steps from PET-MAD (95 atoms): 201 s on 8 vCPUs (Intel Xeon).", "r²SCAN relaxations and responses to fields and strains, for 2 phases, in our DFT code (95 atoms): 73 s on one H100.", "the phases relaxed again in PBEsol, in our DFT code, with steps from PET-MAD (95 atoms): 86 s on 8 vCPUs (AMD EPYC).", "PBEsol relaxations and responses to fields and strains, for 2 phases, in our DFT code (95 atoms): 65 s on one H100.", "the phases relaxed again in LDA, in our DFT code, with steps from PET-MAD (95 atoms): 139 s on 8 vCPUs (AMD EPYC).", "LDA relaxations and responses to fields and strains, for 2 phases, in our DFT code (95 atoms): 53 s on one H100.", "HSE06 single points in our DFT code, with a search for lower electronic states (95 atoms): 18 s on one H100."]}